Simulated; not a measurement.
{"formula": "C10H22Cl2CuN2", "space_group": "C2", "property": "orbital make-up of the electronic states", "method": {"name": "r²SCAN+rVV10, with Löwdin's projections of the states", "program": "our DFT code", "known_error": "In our tests on 61 crystals, our DFT code and VASP agreed within 0.05 eV on a centre and 1 point on a share nine times in ten, but another choice of orbitals often changes a share by 10 to 60% of itself, and typically moves a centre by 0.1 eV, or by 0.3 for an early metal's d and 0.7 for a metal's p."}, "notes": ["Our DFT code projects the states on free atoms' orbitals, made orthogonal by Löwdin's method, and our own script averages over energy, so counts and shares are approximate.", "A shell's centre is the mean energy of the middle 80% of its filled states, over all its element's atoms, and its marks are the means around their 10% and 90% points. Its count includes its share of the bonds, so a formally empty shell has one too.", "What a shell has below the lowest energy that is counted, as in the 2s bands of N, O and F, is left out, so its count can be short.", "Energies are from the valence-band top, and states are counted down to −12 eV. A shell may have gaps between its marks, so its centre is a mean and needn't be a level. Weight in a distant band can pull a mark far out, and the centre too.", "The shares of the highest filled and the lowest empty state are means over any states that are degenerate with them. Those within 0.3 eV can differ, since a flatter band nearby can outweigh that state.", "The rest of the states lies in shells that aren't named, such as most elements' outer s, or in no orbital, as between the atoms. Most metals' empty p shells aren't projected on, so their neighbours' counts and shares take in part of that weight.", "The remaining notes are on the crystal's structure and ground state.", "r²SCAN binds monovalent Cu in halides too weakly against divalent Cu and the metal, by 0.3 to 0.5 eV for each Cu atom in our tests against measurement. So it makes the real CuCl, CuBr and CuI unstable, and halides with less Cu too stable.", "Without a U, the gap in r²SCAN+rVV10 of a compound with moments on an open d shell can be several times too narrow.", "r²SCAN+rVV10 can choose the wrong magnetic order, or give one to a crystal that really has none."], "structure": {"cell": {"a": 8.407, "b": 10.489, "c": 7.911, "beta": 117.52}, "sites": [["N", "4c", 0.1155, -0.001, 0.1946], ["H", "4c", 0.0242, 0.2434, 0.2628], ["H", "4c", 0.024, 0.9069, 0.367], ["H", "4c", 0.0982, 0.0662, 0.4373], ["H", "4c", 0.1127, 0.0374, 0.7641], ["H", "4c", 0.1152, 0.4457, 0.1696], ["H", "4c", 0.1189, 0.4759, 0.7626], ["H", "4c", 0.1396, 0.5526, 0.5737], ["H", "4c", 0.1952, 0.1189, 0.0379], ["H", "4c", 0.1939, 0.3602, 0.0318], ["H", "4c", 0.177, 0.3852, 0.608], ["H", "4c", 0.2554, 0.2404, 0.328], ["Cu", "2a", 0, 0.8536, 0], ["C", "4c", 0.0245, 0.0031, 0.3158], ["C", "4c", 0.0935, 0.3594, 0.0844], ["C", "4c", 0.0922, 0.1207, 0.0863], ["C", "4c", 0.1212, 0.241, 0.2064], ["C", "4c", 0.1922, 0.4764, 0.6796], ["Cl", "4c", 0.0972, 0.703, 0.23]], "relaxed_in": "r²SCAN+rVV10", "starting_structure": "a measured one from the Crystallography Open Database"}, "values": {"filled_shells": {"N 2p": {"electrons_per_atom": 3.2, "centre_eV": -5.3, "lower_mark_eV": -8.3, "upper_mark_eV": -1.6}, "H 1s": {"electrons_per_atom": 0.7, "centre_eV": -5.41, "lower_mark_eV": -9.7, "upper_mark_eV": -2.9}, "Cu 3d": {"electrons_per_atom": 9.4, "centre_eV": -2.41, "lower_mark_eV": -3.9, "upper_mark_eV": -1.2}, "C 2p": {"electrons_per_atom": 3.0, "centre_eV": -5.33, "lower_mark_eV": -8.8, "upper_mark_eV": -2.9}, "Cl 3p": {"electrons_per_atom": 5.6, "centre_eV": -1.93, "lower_mark_eV": -3.8, "upper_mark_eV": -1.0}}, "shares_within_0.3_eV_of_the_valence_band_top_percent": {"Cl 3p": 32, "N 2p": 27, "Cu 3d": 26, "C 2p": 5, "H 1s": 5, "the rest": 5}, "shares_within_0.3_eV_of_the_conduction_band_bottom_percent": {"Cu 3d": 48, "Cl 3p": 21, "N 2p": 19, "H 1s": 3, "C 2p": 3, "the rest": 6}, "shares_of_the_highest_filled_state_percent": {"Cl 3p": 32, "N 2p": 27, "Cu 3d": 25, "C 2p": 6, "H 1s": 5, "the rest": 5}, "shares_of_the_lowest_empty_state_percent": {"Cu 3d": 49, "Cl 3p": 21, "N 2p": 19, "H 1s": 3, "C 2p": 3, "the rest": 6}}, "ground_state": {"method": "r²SCAN+rVV10", "program": "our DFT code", "energy_above_hull_meV_per_atom": 134, "magnetic_order": "antiferromagnetic"}, "notes_on_the_results": {"notes": ["The remaining notes are on the crystal's structure and ground state.", "Its volume ends 7% smaller than in the measured structure from which it began. The calculation leaves out thermal and zero-point expansion."]}, "run_times": {"this_property": ["Our DFT code, r²SCAN+rVV10 single point with density of states (74 atoms, 48 k-points, 324-point k-mesh for the density of states, spin-polarised): 6.4 min on 16 vCPUs (AMD EPYC)."]}}